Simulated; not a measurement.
{"formula": "TlSbO3", "space_group": "P-31c", "property": "electric field gradients and quadrupole couplings", "method": {"name": "r²SCAN+rVV10", "program": "dft", "known_error": "In our tests on 74 crystals, 83 quadrupole couplings of various elements lay typically 10% from the measured ones, and within 25% four times in five, though small ones can be far off."}, "notes": ["The gradients are for atoms at rest. Vzz is the tensor's principal value of largest size. A coupling is the size of eQVzz/h, for the isotope's tabulated quadrupole moment Q (Stone, IAEA, INDC(NDS)-0833, 2021). A site's number counts its element's sites in the structure's order.", "Spin–orbit coupling is left out, which can move the gradients at and beside Tl and Sb. In our tests it moved some heavy elements' by next to nothing, and Bi's in Bi₂Se₃ by over half.", "We haven't compared a gradient at Tl with measurement, so the known error doesn't cover it.", "The remaining notes are on the crystal's structure and ground state.", "The gap in r²SCAN+rVV10 is typically 20 to 30% too narrow, by our tests."], "structure": {"cell": {"a": 5.322, "c": 14.044}, "sites": [["Tl", "4f", "1/3", "2/3", 0.5628], ["Sb", "2a", 0, 0, 0.25], ["Sb", "2c", "1/3", "2/3", 0.25], ["O", "12i", 0.0477, 0.3333, 0.1711]], "relaxed_in": "r²SCAN+rVV10", "starting_structure": "a calculated one from the Open Quantum Materials Database"}, "values": {"sites": {"Tl": {"Vzz_1e21_V_per_m2": -11.4, "asymmetry": 0.0}, "Sb1": {"Vzz_1e21_V_per_m2": 4.29, "asymmetry": 0.0, "Vzz_axis": "along c", "isotope": "121Sb", "quadrupole_coupling_size_MHz": 56.4, "highest_NQR_line_MHz": 16.9}, "Sb2": {"Vzz_1e21_V_per_m2": 4.03, "asymmetry": 0.0, "Vzz_axis": "along c", "isotope": "121Sb", "quadrupole_coupling_size_MHz": 52.9, "highest_NQR_line_MHz": 15.9}, "O": {"Vzz_1e21_V_per_m2": -8.93, "asymmetry": 0.77, "isotope": "17O", "quadrupole_coupling_size_MHz": 5.53, "highest_NQR_line_MHz": 1.52}}}, "ground_state": {"method": "r²SCAN+rVV10", "program": "dft", "energy_above_hull_meV_per_atom": 0, "magnetic_order": "none"}, "notes_on_the_results": {"notes": ["By Löwdin's projections, Sb1's p orbital along the axis of Vzz holds 0.58 electrons, and the two across it 0.59 each on average; Sb2's p orbital along the axis of Vzz holds 0.58 electrons, and the two across it 0.59 each on average. These counts move charge from anions to cations, so they compare only between sites with like neighbours, and to about 0.03 electron. In our tests an imbalance of under 0.2 electron followed the gradient poorly."]}, "run_times": {"this_property": ["r²SCAN+rVV10 single point with electric field gradients (20 atoms, 147 k-points): 11 s on 16 vCPUs (AMD EPYC).", "r²SCAN+rVV10 single point (20 atoms, 147 k-points): 10 s on 16 vCPUs (AMD EPYC).", "Together these used 5.6 vCPU-minutes."]}}